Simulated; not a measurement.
{"formula": "Ni3Si", "space_group": "Pm-3m", "property": "the elastic constants, and the bulk, shear and Young's moduli", "method": {"name": "small strains, starting from the crystal as relaxed in PBEsol", "program": "our DFT code", "run_in": "PBEsol", "as_run": ["Our DFT code strained the relaxed crystal, in PBEsol."], "in_general": "The cell is strained slightly along each independent direction, its atoms are relaxed, and the elastic constants are read from the stresses, in the ground state's own method and magnetic order. The moduli are Hill's means for a dense polycrystal at 0 K. They say how a perfect crystal gives at first, and nothing of when it yields or breaks. Our DFT code, VASP or ABINIT gives the forces and stresses, and our own scripts fit the constants to them. Outside our DFT code they also relax the atoms, and they correct VASP's stress for its cutoff."}, "notes": ["Our DFT code strained the relaxed crystal, in PBEsol."], "structure": {"cell": {"a": 3.461}, "sites": [["Ni", "3c", 0, 0.5, 0.5], ["Si", "1a", 0, 0, 0]], "relaxed_in": "PBEsol", "starting_structure": "a calculated one from the Materials Project"}, "values": {"bulk_modulus_in_GPa": 241, "shear_modulus_in_GPa": 117, "Young's_modulus_in_GPa": 301}, "notes_on_the_results": {"notes": ["Elastic constants in GPa (atoms relaxed under strains of about 2%): C₁₁ = 349, C₁₂ = 187, C₄₄ = 148.", "A polycrystal, by Hill's mean: bulk modulus 241 GPa, shear modulus 117 GPa, Young's modulus 301 GPa, Poisson's ratio 0.29."]}, "run_times": {"this_calculation": ["Our DFT code, PBEsol relaxation in a fixed cell for the elastic constants, 2 runs (4 atoms, 21×21×21 k-mesh, 1 step): 11 to 15 s each on 16 vCPUs."]}}